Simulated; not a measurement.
{"formula": "Ba3CaSb2O9", "space_group": "P-3m1", "property": "band gap under pressure", "method": {"name": "r²SCAN, from cells of slightly less and more volume with the shape and atoms relaxed, at 0 K", "program": "dft", "known_error": "In our tests of r²SCAN on nine mostly stiff crystals without moments, the gap's dE/d ln V was on average 1.0 eV from the measured one and its dE/dP 7 meV per GPa, though a soft crystal's error per GPa can be many times that."}, "notes": ["The slopes leave out spin–orbit coupling, which can change them.", "The remaining notes are on the crystal's structure and ground state.", "The gap in r²SCAN is typically 20 to 30% too narrow, by our tests."], "caution": "The crystal's structure or ground state is in some doubt; see the notes after the results.", "values": {"gap_slope_with_pressure_meV_per_GPa": 64.3, "gap_slope_with_log_volume_eV": -8.17, "least_direct_gap_slope_with_log_volume_eV": -7.53, "hydrostatic_bulk_modulus_GPa": 127}, "structure": {"cell": {"a": 5.894, "c": 7.279}, "sites": [["Ba", "1a", 0, 0, 0], ["Ba", "2d", "1/3", "2/3", 0.3402], ["Ca", "1b", 0, 0, 0.5], ["Sb", "2d", "1/3", "2/3", 0.8348], ["O", "3e", 0.5, 0, 0], ["O", "6i", 0.1756, 0.8244, 0.6875]], "relaxed_in": "r²SCAN", "starting_structure": "a calculated one from the Alexandria database"}, "ground_state": {"method": "r²SCAN", "program": "dft", "energy_above_hull_meV_per_atom": 7, "band_gap_eV": 1.86, "band_gap_with_spin_orbit_eV": 1.85, "magnetic_order": "none"}, "notes_on_the_results": {"notes": ["With 2% less and more volume (steps of 0.02 in ln V), and the shape and atoms relaxed, the pressure changes by +2.67 and −2.41 GPa, which is a bulk modulus of 127 GPa. Each 1% of volume changes a by 0.33% and c by 0.34%.", "The r²SCAN gap changes by +168 meV when squeezed and by −159 meV when stretched, so dE/d ln V is −8.17 eV and dE/dP is 64.3 meV per GPa.", "The least direct gap changes by +154 meV when squeezed and by −147 meV when stretched, so its dE/d ln V is −7.53 eV and its dE/dP is 59.2 meV per GPa.", "The remaining notes are on the crystal's structure and ground state.", "The crystal lies 7 meV per atom above another structure of this formula, a measured one (COD 2104082) in space group C2/c."]}, "run_times": {"this_property": ["r²SCAN relaxation in a fixed cell, 5 runs (15 atoms, 240 k-points): from 9 s (4 steps) to 22 s (3 steps) on 16 vCPUs (Intel Xeon), summing to 70 s.", "r²SCAN single point with band energies, 3 runs (15 atoms, 4×4×4 k-mesh, bands at 36 k-points): 11 to 19 s each on 4 vCPUs (Intel Xeon), summing to 49 s.", "Together these used 22 vCPU-minutes."]}}